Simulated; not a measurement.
{"formula": "Sr2YAg5S6", "space_group": "C2/m", "property": "Bader charges", "method": {"name": "r²SCAN, with Bader's analysis of the density", "program": "our DFT code", "known_error": "In our tests on over 100 crystals, our DFT code's and VASP's mean charges of an element differed by 0.01 e in the median, and by about 0.3 e at most, in perchlorates, where our DFT code's match a calculation with all the electrons."}, "notes": ["Sites are numbered by element in the order of the structure's list, and are given only where an element's atoms differ by 0.05 e or more.", "A Bader charge is not an oxidation state: in a salt it's usually smaller, and in an alloy it also counts how the atoms share the space.", "Our own script averages the atoms' charges, and gives any maximum of the density on a bond between two like atoms of a non-metal or metalloid to those atoms.", "The remaining notes are on the crystal's structure and ground state.", "r²SCAN puts Cu's and Ag's filled d levels too high, so such a compound's gap is typically 0.6 to 1.1 eV too narrow, and can close."], "values": {"mean_charges_e": {"Ag": 0.34, "Sr": 1.55, "Y": 2.03, "S": -1.14}, "charges_of_unlike_sites_e": {"Ag1": 0.28, "Ag2": 0.32, "Ag3": 0.4, "S1": -1.36, "S2": -0.94, "S3": -1.14}, "mean_basin_volumes_Å3": {"Ag": 19.9, "Sr": 18.8, "Y": 14.5, "S": 26.4}}, "structure": {"cell": {"a": 13.724, "b": 4.048, "c": 11.226, "beta": 96.6}, "sites": [["Ag", "2a", 0, 0, 0], ["Ag", "4i", 0.0122, 0, 0.2509], ["Ag", "4i", 0.3479, 0, 0.0415], ["Sr", "4i", 0.2568, 0, 0.6953], ["Y", "2d", 0, 0.5, 0.5], ["S", "4i", 0.1289, 0, 0.4504], ["S", "4i", 0.1579, 0, 0.1135], ["S", "4i", 0.3998, 0, 0.271]], "relaxed_in": "r²SCAN", "starting_structure": "a calculated one, made by putting other elements into a structure from the Materials Project or the Crystallography Open Database and relaxing it with the learned potential PET-OMat"}, "ground_state": {"method": "r²SCAN", "program": "our DFT code", "energy_above_hull_meV_per_atom": 0, "magnetic_order": "none"}, "run_times": {"this_property": ["Our DFT code, r²SCAN single point with Bader charges (14 atoms, 144 k-points): 11 s on 16 vCPUs (AMD EPYC)."]}}